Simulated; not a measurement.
{"formula": "CdGa4As4S", "space_group": "R3m", "property": "infrared spectrum", "method": {"name": "r²SCAN, from the harmonic vibrations at Γ and the Born charges", "program": "dft", "known_error": "In our tests of r²SCAN on 200 measured infrared and Raman lines of 41 crystals, half of the frequencies were within 1.6% and nine in ten within 7%, soft ones worst, but no intensity was compared with a measurement."}, "notes": ["By symmetry, the optical modes are 9A1 + 9E, seen in both Raman and infrared spectra.", "The lines are at their harmonic, transverse frequencies. Stability away from Γ wasn't calculated. Only some are described one by one, mostly the strongest. Intensities are areas, averaged over directions and for a mole of the formula as it's written. A relative one has the largest as 100. Brackets give the direction of the field that is absorbed. Only the main shares of the kinetic energy are given. A line with no motion named may still stretch bonds."], "caution": "Some of these results are doubtful; see the notes after them.", "values": {"infrared_active_lines": 18, "strongest_line_cm-1": null}, "structure": {"cell": {"a": 4.02, "c": 49.759}, "sites": [["Cd", "3a", 0, 0, 0], ["Ga", "3a", 0, 0, 0.1997], ["Ga", "3a", 0, 0, 0.4016], ["Ga", "3a", 0, 0, 0.5984], ["Ga", "3a", 0, 0, 0.8006], ["As", "3a", 0, 0, 0.0521], ["As", "3a", 0, 0, 0.2492], ["As", "3a", 0, 0, 0.4512], ["As", "3a", 0, 0, 0.8502], ["S", "3a", 0, 0, 0.6448]], "relaxed_in": "r²SCAN", "starting_structure": "a calculated one from the Materials Project"}, "ground_state": {"method": "r²SCAN", "program": "dft", "energy_above_hull_meV_per_atom": 7, "magnetic_order": "none"}, "notes_on_the_results": {"notes": ["The response to a field didn't converge with the k-points. The DFT code puts the error of ε∞ at 2. So the spectrum's numbers are only as calculated, and none but the number of lines counts as a value.", "Of the other modes, the infrared spectrum allows those at 44, 56, 62, 98, 106, 170, 192 and 258 cm⁻¹.", "The Born charges, as means over directions and each element's atoms, are 2.25 for Cd, 2.19 for Ga, −2.06 for As and −2.77 for S.", "The highest longitudinal wave lies at 368 cm⁻¹.", "The remaining notes are on the crystal's structure and ground state.", "At its size, the gap in r²SCAN is typically 20 to 40% too narrow, by our tests, and can be under half the real one."]}, "run_times": {"this_property": ["r²SCAN DFPT Γ-point phonons, permittivity and Born charges with their ground state (10 atoms, 121 k-points, 864-point k-mesh for the field's response in a reduced basis): 17 min on 16 vCPUs (AMD EPYC).", "r²SCAN DFPT permittivity and Born charges with their ground state (10 atoms, 400 k-points, 2,240-point k-mesh for the field's response in a reduced basis): 16 min on 32 vCPUs (AMD EPYC).", "Together these used 13 vCPU-hours."]}}